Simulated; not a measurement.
{"formula": "EuPO4", "space_group": "P2_1/c", "property": "relaxed structure and ground state", "method": {"name": "RPBE", "program": "dft", "in_general": "The crystal is relaxed with density functional theory in a plane-wave PAW code, using RPBE, a GGA functional, with spin. DFT starts from a learned potential's guess (PET-MAD or PET-OMat) where that lies near the starting structure, and from the starting structure too where the guess goes far. A few collinear magnetic orders are tried wherever a moment survives, and the relaxation keeps the starting symmetry unless such an order lowers it. All this is at 0 K, for perfectly ordered crystals, without zero-point energy, spin–orbit coupling, a Hubbard U or long-range dispersion forces.", "caveats": ["The ground state's runs didn't search the filling of the open d or f shell, so a state of lower energy, perhaps with a gap, may have been missed."]}, "notes": ["Eu's 4f electrons are in the valence. Functionals often place such levels poorly, and we haven't tested RPBE on them."], "caution": "Some of these results are doubtful; see the notes after them.", "structure": {"cell": {"a": 6.504, "b": 7.113, "c": 8.268, "beta": 125.39}, "sites": [["Eu", "4e", 0.1927, 0.1572, 0.2894], ["P", "4e", 0.3051, 0.6604, 0.196], ["O", "4e", 0.1185, 0.6696, 0.6185], ["O", "4e", 0.1844, 0.5049, 0.2492], ["O", "4e", 0.3402, 0.5987, 0.0321], ["O", "4e", 0.4197, 0.2088, 0.1274]], "relaxed_in": "RPBE", "starting_structure": "a measured one from the Crystallography Open Database", "before_relaxation": {"space_group": "P2_1/c", "cell": {"a": 6.349, "b": 6.862, "c": 8.017, "beta": 126.26}, "sites": [["Eu", "4e", 0.1839, 0.156, 0.2815], ["P", "4e", 0.3101, 0.6615, 0.1971], ["O", "4e", 0.1184, 0.665, 0.6167], ["O", "4e", 0.1896, 0.5012, 0.2487], ["O", "4e", 0.3373, 0.6022, 0.0257], ["O", "4e", 0.4085, 0.2135, 0.1204]]}}, "values": {"volume_Å3_per_atom": 12.99, "density_g_per_cm3": 5.26, "formation_energy_eV_per_atom": -2.501, "band_gap_eV": 0.0, "magnetic_order": "ferromagnetic", "net_spin_moment_μB_per_formula_unit": 6.0, "largest_atomic_spin_moment_μB": 6.14}, "measured": ["Measured at an unlisted temperature: a = 6.349 Å, b = 6.862 Å, c = 8.017 Å and β = 126.26° (Ni et al., American Mineralogist 80, 21, 1995; COD 9001652). The relaxed volume is 10.7% larger. In the measured cell, the relaxed fractional coordinates put every atom within 0.07 Å of its measured place."], "notes_on_the_results": {"notes": ["Relaxed EuPO₄: space group P2_1/c, 24 atoms in the primitive cell, 12.99 Å³ per atom, 5.26 g/cm³", "Neighbours: Eu has 9 O at 2.46 to 2.82 Å [1 more O at 3.38 Å]. P has 4 O at 1.56 Å. O1 has 1 P at 1.56 Å and 3 Eu (1 at 2.62, 1 at 2.75 and 1 at 2.82 Å). O2 has 1 P at 1.56 Å and 2 Eu at 2.49 and 2.53 Å. O3 has 1 P at 1.56 Å and 2 Eu at 2.46 and 2.53 Å. O4 has 1 P at 1.56 Å and 2 Eu at 2.47 and 2.53 Å.", "Formation energy: −2.501 eV per atom, from hcp Eu (space group P6_3/mmc, ferromagnetic in RPBE; RPBE puts this form 24 meV per atom lower than bcc Eu), black P (space group Cmce; measured enthalpies usually start from red P or else from white P, which lies higher) and O₂ molecules.", "A moment of about 6 μB marks Eu as trivalent, or nearly so. The real trivalent ion has no moment in its ground state, since its orbital moment, which is left out here, cancels its spin. Functionals also tend to put its one empty majority-spin 4f level too low, which can make a gap far too narrow.", "Magnetism: ferromagnetic, with a net moment of 6.00 μB per formula unit (μ₀M = 0.897 T). The moments within atomic spheres, whose radii are about 0.4 of each atom's shortest bond and so grow with it, are Eu 6.14, O1 −0.04, O2 −0.06, O3 −0.06, O4 −0.07 μB.", "This is the lowest state found from 13 collinear starts. On the structure relaxed from parallel spins, rougher runs with fewer k-points give the states these energies in meV per Eu, by the share of Eu–Eu pairs that are opposed: parallel, 0; none at 4.12 Å, half at 4.18 Å and none at 5.98 Å, +24; none at 4.12 Å, all at 4.18 Å and none at 5.98 Å, +24; none at 4.12 Å, half at 4.18 Å and all at 5.98 Å, +26; all at 4.12 Å, none at 4.18 Å and all at 5.98 Å, +30. With each relaxed and with the full k-points, the best other state lies 23 meV per Eu higher. The list leaves out further states, from +33 up.", "Band gap (RPBE): none, so it is a metal. The density of states at the Fermi level, averaged over about 0.1 eV, is 1.27 per eV per atom. Its spin polarisation is 100%, in favour of the majority spin. It is a half-metal: the minority spin has a gap of 4.41 eV, with the Fermi level 0.36 eV above the gap's lower edge."], "on_the_method": {"caveats": ["A moment of about 6 μB marks Eu as trivalent, or nearly so. The real trivalent ion has no moment in its ground state, since its orbital moment, which is left out here, cancels its spin. Functionals also tend to put its one empty majority-spin 4f level too low, which can make a gap far too narrow."]}}, "run_times": {"this_calculation": ["The learned potential PET-OMat, first guess at the structure, which DFT may not use (24 atoms): 8 s on 4 vCPUs (AMD EPYC).", "RPBE single point, 4 runs (24 atoms, spin-polarised): from 17 s (36 k-points) to 31 s (60 k-points, light settings) on 4 vCPUs (AMD EPYC), summing to 96 s.", "RPBE single point, 18 runs (spin-polarised): from 7 s (24 atoms, 60 k-points, light settings) to 89 s (48 atoms, 144 k-points) on 16 vCPUs, summing to 6.8 min.", "RPBE relaxation, 3 runs (spin-polarised): from 47 s (24 atoms, 150 k-points, 7 steps) to 77 s (48 atoms, 72 k-points, 5 steps) on 16 vCPUs, summing to 3.3 min.", "RPBE single point with band energies, 2 runs (24 atoms, 288 k-points, spin-polarised): 52 s (bands at 14 k-points) and 66 s (bands at 224 k-points) on 16 vCPUs (AMD EPYC).", "Together these used 3.3 vCPU-hours."]}}